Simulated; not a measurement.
{"reaction": "GeF4 + H2O → GeF3(OH) + HF", "what": "Exchange of F in germanium tetrafluoride with H2O, in the gas", "ligands": {"OH": "hydroxo"}, "about": "Each species is calculated as one uncharged molecule in vacuum, in its lowest form found, whatever its form in a real solid, liquid or vapour. Molecules are chosen to fill series, and some have never been made.", "series": ["Exchange of F in MF4 with H2O, in the gas", "Exchange of X in GeX4 with H2O, in the gas", "Exchange of F in GeF4 with a co-reactant, in the gas"], "method": {"program": "The DFT code, in Gaussian basis sets, with all electrons and scalar relativity (X2C).", "structures": "Shapes, conformers and spins were searched with the learned potential OrbMol-v2. The lowest few of each spin were then relaxed in PBE0-D3(BJ), which also gave the harmonic vibrations. That used x2c-TZVPPall on C and H, and the energies' basis on other atoms.", "energies": "Single points on those structures, each with a search for lower electronic states, in x2c-TZVPPall (quadruple zeta from K on) with added diffuse functions, and with no counterpoise correction. Open shells are unrestricted, and so is a singlet where that lowers it. Each species has the spin that is lowest in ωB97M-V, which is the main method. ωB97M(2) is a double hybrid.", "CCSD(T)": "On restricted Hartree–Fock orbitals, in x2c-TZVPPall, plus MP2's change on going to x2c-QZVPPall with added diffuse functions. Hf to Hg instead have cc-pwCVTZ-PP and cc-pwCVQZ-PP, with core potentials. The valence is correlated, with any shells just under it, and the rest is frozen. It isn't extrapolated to a complete basis.", "thermal_terms": "An ideal gas at 1 bar, of rigid rotors with PBE0-D3(BJ)'s unscaled harmonic vibrations. The entropy of modes under about 100 cm⁻¹ is damped by Grimme's formula. Only one conformer counts, so entropies and free energies of floppy molecules are rough. All the methods share these terms, and the spin–orbit shift.", "charges_and_bond_orders": "Intrinsic charges and spin populations come from the DFT code's own form of intrinsic atomic orbitals, and bond orders are Wiberg–Mayer indices in similar orbitals.", "spin_orbit_coupling": "Only degenerate radicals' first-order lowering is counted, from their PBE0 orbitals, or for a free atom from the DFT code's built-in PBE atom."}, "check_against_measurements": "This reaction counts as unchecked, as the check had too few cases like it. On 30 measured exchange enthalpies (nearly all the mean, per ligand, of replacing all of a centre's halides, methyls or hydrides with HF or water), ωB97M-V is off by a mean of 5 kJ/mol (11%), and passes the marks that were set beforehand.", "check_of_the_search": "Of 139 random reactions that were searched again, with 2.5 times the effort and other random starts, 0 of 263 species and 2 of 32 saddles came out over 4 kJ/mol lower. The largest fall in a barrier was 41 kJ/mol (13%). The reaction enthalpies moved by a mean of 0.1 kJ/mol (0.04%). That leaves out 1 whose repeat hadn't ended.", "products_less_reactants": {"enthalpy_at_298_K_kJ_per_mol": {"ωB97M-V": 12.0, "PBE0-D3(BJ)": 10.6, "r²SCAN-D4": 14.4, "ωB97M(2)": 11.9, "CCSD(T)": 8.7}, "agreement": "The 5 values agree on its sign. They span 6 kJ/mol, or 47% of ωB97M-V's.", "its_parts_kJ_per_mol": {"ωB97M-V electronic energy": 13.8, "spin–orbit shift": 0.0, "PBE0-D3(BJ) zero-point energy": -2.7, "heating to 298 K": 0.9}, "PBE0-D3(BJ)_entropy_at_298_K_J_per_mol_K": 20, "ωB97M-V_Gibbs_energy_at_1_bar_kJ_per_mol": {"298 K": 6, "500 K": 3, "700 K": -1}, "D3(BJ)_dispersion's_part_of_PBE0's_value_kJ_per_mol": -1.2}, "barrier": {"path": "One step, in the reactant's spin, in which one molecule of the co-reactant binds to the centre, and passes a hydrogen to the leaving ligand's donor atom. No other mechanism was searched, and one may be faster. Any complex of the two reactants isn't calculated here. Where a Lewis acid meets a base such as NH3 or H2O, the barrier from their complex can be higher by 100 kJ/mol or more.", "search": "It's the lowest found in 16 tries with the learned potential OrbMol-v2, refined in PBE0-D3(BJ). It was followed downhill to both sides in PBE0-D3(BJ) too.", "check_against_measurements": "This kind of step is unchecked, as the check had no such case. A check on 9 measured activation energies (of β-hydride elimination from alkyls of B, Al and Ga, and of the decay of SiH4, Si2H6 and GeH4) missed its marks, as only 5 gave a saddle in PBE0. With ωB97M-V added for such saddles, 9 of the same cases give one, and ωB97M-V is off by a mean of 10 kJ/mol (6.3%), and most on Si2H6, whose saddle lies under its products. Its changes between like molecules are 83% off, and too few are clear for a verdict.", "from_the_separate_reactants_to_the_saddle_without_tunnelling": {"enthalpy_at_298_K_kJ_per_mol": {"ωB97M-V": 47.7, "PBE0-D3(BJ)": 44.5, "r²SCAN-D4": 34.6, "ωB97M(2)": 53.8, "CCSD(T)": 56.8}, "agreement": "The 5 values agree on its sign. They span 22 kJ/mol, or 47% of ωB97M-V's.", "its_parts_kJ_per_mol": {"ωB97M-V electronic energy": 53.0, "spin–orbit shift": 0.0, "PBE0-D3(BJ) zero-point energy": 0.8, "heating to 298 K": -6.1}, "PBE0-D3(BJ)_entropy_at_298_K_J_per_mol_K": -135, "ωB97M-V_Gibbs_energy_at_1_bar_kJ_per_mol": {"298 K": 88, "500 K": 116, "700 K": 144}, "D3(BJ)_dispersion's_part_of_PBE0's_value_kJ_per_mol": -4.9}, "saddle_in_PBE0-D3(BJ)": {"imaginary_wavenumber_cm⁻¹": 782, "breaking": [{"bond": "O–H", "length_Å": 1.174, "order": 0.44}, {"bond": "Ge–F", "length_Å": 1.99, "order": 0.33}], "forming": [{"bond": "F–H", "length_Å": 1.183, "order": 0.34}, {"bond": "Ge–O", "length_Å": 1.867, "order": 0.56}], "moving_hydrogen's_intrinsic_charge_e": 0.45, "centre's_intrinsic_charge_e": 1.95, "atoms_Å": "Ge 0.000 0.000 0.000; F 1.887 -0.572 -0.266; F 0.592 1.347 0.844; F -0.301 -1.418 0.869; F -1.594 0.556 -0.315; O 0.400 -0.222 -1.810; H 1.467 -0.420 -1.361; H 0.210 0.516 -2.396"}}, "rates": {"method": "Transition-state theory for this one path, with no tunnelling or recrossing, for a free precursor molecule in 100 Pa of the co-reactant. It's capped where the step or its reverse would outrun the collisions of hard spheres 5 Å across. Where the two bind by over about 90 kJ/mol, most of the precursor can be held as their complex, and reacts more slowly than this. It's the forward rate alone, in the high-pressure limit, so a small molecule at a reactor's pressure can be far slower, and a surface far faster. The rates aren't checked against measurements, and an error of 10 kJ/mol changes one 8-fold at 300 °C. The methods share their entropies, whose error can be tenfold too, and isn't in the spread.", "200 °C": {"log10_of_the_rate_per_s": {"ωB97M-V": -2.4, "PBE0-D3(BJ)": -2.1, "r²SCAN-D4": -1.0, "ωB97M(2)": -3.1, "CCSD(T)": -3.4}, "spread_across_methods_in_powers_of_ten": 2.5, "in_ωB97M-V": {"set_by": "the saddle", "ΔH_kJ_per_mol": 47, "log10_of_the_prefactor_of_exp(−ΔH/RT)_per_s": 2.8}}, "300 °C": {"log10_of_the_rate_per_s": {"ωB97M-V": -1.5, "PBE0-D3(BJ)": -1.2, "r²SCAN-D4": -0.3, "ωB97M(2)": -2.0, "CCSD(T)": -2.3}, "spread_across_methods_in_powers_of_ten": 2.0, "in_ωB97M-V": {"set_by": "the saddle", "ΔH_kJ_per_mol": 48, "log10_of_the_prefactor_of_exp(−ΔH/RT)_per_s": 2.9}}, "400 °C": {"log10_of_the_rate_per_s": {"ωB97M-V": -0.8, "PBE0-D3(BJ)": -0.5, "r²SCAN-D4": 0.3, "ωB97M(2)": -1.2, "CCSD(T)": -1.5}, "spread_across_methods_in_powers_of_ten": 1.7, "in_ωB97M-V": {"set_by": "the saddle", "ΔH_kJ_per_mol": 48, "log10_of_the_prefactor_of_exp(−ΔH/RT)_per_s": 3.0}}}, "species": [{"species": "GeF4", "name": "germanium tetrafluoride", "formula": "F4Ge", "spin": "singlet", "starts_relaxed": {"by the learned potential": 16, "by DFT, until clearly higher": 3}, "in_PBE0-D3(BJ)": {"bonds_to_the_centre": [{"ligand": "F", "count": 4, "distances_Å": {"Ge–F": 1.686}, "bond_order": 0.72, "relaxed_force_constant_N_per_m": 540, "ligand's_intrinsic_charge_e": -0.51}], "angles_degrees": {"F–Ge–F": [109]}, "centre's_charge_e": {"intrinsic": 2.05, "Bader": 2.73}, "dipole_moment_D": 0.0, "highest_filled_level_eV": -12.75, "orbital_gap_eV": 10.66, "zero_point_energy_kJ_per_mol": 25.7, "entropy_at_298_K_J_per_mol_K": 303, "strongest_harmonic_infrared_bands_[cm⁻¹,km/mol]": [[265, 124], [795, 334]], "atoms_Å": "Ge 0.000 0.000 0.000; F 1.228 -0.919 -0.701; F 0.504 1.603 0.133; F -0.352 -0.608 1.533; F -1.380 -0.076 -0.965"}}, {"species": "H2O", "name": "water", "formula": "H2O", "smiles": "O", "spin": "singlet"}, {"species": "GeF3(OH)", "name": "trifluoro(hydroxy)germane", "formula": "HF3GeO", "spin": "singlet", "starts_relaxed": {"by the learned potential": 24, "by DFT, until clearly higher": 4}, "in_PBE0-D3(BJ)": {"bonds_to_the_centre": [{"ligand": "F", "count": 3, "distances_Å": {"Ge–F": 1.698}, "bond_order": 0.69, "relaxed_force_constant_N_per_m": 490, "ligand's_intrinsic_charge_e": -0.53}, {"ligand": "OH", "count": 1, "distances_Å": {"Ge–O": 1.723}, "bond_order": 0.87, "relaxed_force_constant_N_per_m": 477, "ligand's_intrinsic_charge_e": -0.38}], "angles_degrees": {"F–Ge–F": [106, 108, 109], "F–Ge–O": [108, 113]}, "centre's_charge_e": {"intrinsic": 1.95, "Bader": 2.67}, "dipole_moment_D": 2.23, "highest_filled_level_eV": -10.77, "orbital_gap_eV": 9.09, "zero_point_energy_kJ_per_mol": 54.9, "entropy_at_298_K_J_per_mol_K": 338, "strongest_harmonic_infrared_bands_[cm⁻¹,km/mol]": [[765, 118], [781, 99], [796, 139], [946, 82], [3892, 122]], "atoms_Å": "Ge 0.000 0.000 0.000; F -0.907 -1.305 0.599; F -0.853 0.710 -1.273; F 0.105 1.127 1.265; O 1.542 -0.482 -0.600; H 2.089 -0.929 0.050"}}, {"species": "HF", "name": "hydrogen fluoride", "formula": "HF", "smiles": "F", "spin": "singlet"}], "run_times": ["search over shapes, conformers and spins, with the learned potential OrbMol-v2, 4 runs (2 to 6 atoms): 10 to 27 s each on 4 vCPUs (AMD EPYC).", "PBE0-D3(BJ) relaxations and vibrations, in the DFT code, 4 runs (2 to 6 atoms): 4 to 265 s each on 4 vCPUs (AMD EPYC).", "single points in four functionals, with PBE0's charges and bond orders, in the DFT code, 5 runs (2 to 8 atoms): 9 to 84 s each on 4 vCPUs (AMD EPYC).", "CCSD(T) in a triple-zeta basis, and MP2 in a quadruple-zeta one, in the DFT code, 3 runs (5 to 8 atoms): 12 to 68 s each on 8 vCPUs (AMD EPYC).", "CCSD(T) in a triple-zeta basis, and MP2 in a quadruple-zeta one, in the DFT code, 2 runs (2 to 3 atoms): 3 s each on 4 vCPUs (AMD EPYC).", "search for the saddle point, with the learned potential OrbMol-v2 (8 atoms): 93 s on 4 vCPUs (AMD EPYC).", "PBE0-D3(BJ) saddle search and vibrations, in the DFT code (8 atoms): 443 s on 4 vCPUs (AMD EPYC)."]}